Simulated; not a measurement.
{"formula": "Ni2IrPt2", "space_group": "R-3m", "property": "optical response and colour of a metal", "method": {"name": "r²SCAN", "program": "dft", "known_error": "In our tests on 21 metals, its reflectance near 633 nm missed the measured one by 4 percentage points in the median, but by 19 to 28 in copper, TiN and AuAl₂, and in an earlier test by 38 in VN."}, "notes": ["The spectrum is that of independent particles, without local fields or spin–orbit coupling. The free electrons' damping isn't calculated, but taken as 0.1 eV. The transitions between bands are smeared by 0.1 eV, and their lifetimes, which would smooth peaks and dips, are left out.", "A reflectance is a flat surface's at normal incidence, and the colour is that of its mirror reflection in daylight. They and ε are means over polarisations. The film is free-standing and has that mean ε, and the sunlight is AM1.5G. The sphere is far smaller than the wavelength, and a value for a range is a mean over photon energy.", "These are the figures of the magnetic order that is given, and can change much with that order. The plasma energy and colour can be far off if the moments are false.", "The lowest plasmon is taken as the first energy at which ε₁ rises through zero with an ε₂ under 2, or under 5 if that zero is sharp.", "The remaining notes are on the crystal's structure and ground state.", "r²SCAN can give a metal moments that are too large, or that the real one lacks, and can choose the wrong order."], "structure": {"cell": {"a": 2.69, "c": 32.372}, "sites": [["Ni", "6c", 0, 0, 0.397], ["Ir", "3a", 0, 0, 0], ["Pt", "6c", 0, 0, 0.1291]], "relaxed_in": "r²SCAN", "starting_structure": "a calculated one from the Alexandria database"}, "values": {"unscreened_plasma_energy_of_free_electrons_eV": 6.29, "least_unscreened_plasma_energy_over_polarisations_eV": 3.73, "polarisation_of_plasmon_and_onset": "across c", "lowest_plasmon_eV": null, "interband_onset_eV": null, "reflectance_percent": {"450 nm": 68, "550 nm": 69, "633 nm": 73, "650 nm": 75}, "permittivity_at_633_nm": {"ε1": -18, "ε2": 22}, "interband_ε2": {"0.5 eV": 111, "0.75 eV": 86, "1 eV": 65, "1.25 eV": 53, "1.5 eV": 38, "2 eV": 21, "3 eV": 13, "5 eV": 5.1}, "plasmonic_quality_−ε1/ε2_at_633_nm": 0.84, "colour_CIELAB": {"L*": 87, "a*": 1, "b*": 1, "C*": 2}, "sunlight_absorbed_by_an_opaque_piece_percent": 24, "daylight_through_a_10_nm_film_percent": 17, "width_of_hyperbolic_range_eV": 0.0, "absorption_of_a_small_sphere_in_water_um2_per_um3": {"400 to 700 nm": 11, "700 to 1350 nm": 2.2}, "mean_interband_ε2_from_800_to_2500_nm": 68}, "ground_state": {"method": "r²SCAN", "program": "dft", "energy_above_hull_meV_per_atom": 104, "magnetic_order": "ferromagnetic"}, "notes_on_the_results": {"notes": ["The free electrons' plasma energy is 6.29 eV (7.2 across c and 3.7 along c). The plasmon is given for light polarised across c, where the crystal conducts best. That polarisation's ε₁ first rises through zero at 6.64 eV, but with an ε₂ of 3.4 that is too damped to count as a plasmon. With such a loss a zero counts only if its width is under a fifth of its energy, and this one's width is 2.58 eV. That polarisation has no plasmon up to 24 eV.", "For light polarised across c, the ε₂ of the transitions between bands is already over 1 at 0.3 eV, the lowest energy that is looked at, so no onset is given.", "At 633 nm, depending on the polarisation, it reflects 75% across c and 71% along c, a contrast of 4 points.", "The absorption of a small sphere of it in water has no strong, clear peak between 0.5 and 5 eV, but rises to 105 μm² per μm³ by 5 eV. The sphere's plasmon needs ε₁ near −3.5 and a small ε₂.", "From 6.65 eV to 6.91 eV, ε₁ is negative for one polarisation and positive for another. But to count as hyperbolic it has to be larger in size than ε₂ in both, and no such range is 0.05 eV wide. Within that stretch it comes nearest at 6.73 eV, where ε is 0.22 + 3.5i across c and −0.21 + 3.6i along c."]}, "run_times": {"this_property": ["r²SCAN single point with independent-particle optics (5 atoms, 1,600 k-points, 97 bands, k·p interpolation between the k-points, spin-polarised): 3.7 min on 4 vCPUs (Intel Xeon)."]}}